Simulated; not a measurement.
{"formula": "Na4Er3TmSe8", "space_group": "R-3m", "property": "refractive index and optical absorption", "method": {"name": "r²SCAN+rVV10 by independent particles, moved to HSE06's gap, without excitons, local fields, phonons or spin–orbit coupling", "program": "our DFT code", "known_error": "We have no test with 4f electrons held in the core, and in our tests on 54 other crystals with direct gaps over 1.2 eV, it missed the refractive index measured below the gap by 3% on average."}, "notes": ["The 4f electrons of Er and Tm are held in the core, so every transition from or to them is missing, and the real crystal can absorb light below these onsets.", "The onsets share the error of HSE06's gap. In our tests on six semiconductors with 4f electrons in the core, HSE06's gap was narrower than the measured one, mostly an edge of absorption, by 0.35 eV on average and by up to 0.6.", "The remaining notes are on the crystal's structure and ground state.", "Er and Tm are calculated as trivalent, with their 4f electrons held in the core, so those moments and levels are left out. Their PAW files are pslibrary's, regenerated with an added f projector that was set by agreement with VASP.", "Tm's empty 4f level may really lie below the conduction band, and narrow the gap.", "The gap in r²SCAN+rVV10 is usually too narrow, unless a real 4f level lies inside it."], "values": {"refractive_index_at_long_wavelengths": 2.36, "electronic_permittivity": 5.58, "refractive_index_at_589_nm": 2.51, "refractive_index_at_589_nm_by_polarisation": {"across c": 2.57, "along c": 2.39}, "birefringence_at_long_wavelengths": 0.13, "birefringence_at_589_nm": 0.176, "abbe_number": null, "onset_of_direct_absorption_at_1_per_μm_eV": 3.67, "onset_above_band_gap_eV": 1.01, "onset_of_direct_absorption_at_10_per_μm_eV": 3.75, "direct_absorption_at_589_nm_per_μm": 0, "efficiency_of_an_ideal_solar_cell_0.5_μm_thick_by_direct_absorption_percent": 0.5}, "structure": {"cell": {"a": 8.125, "c": 20.574}, "sites": [["Na", "3a", 0, 0, 0], ["Na", "9e", 0.5, 0, 0], ["Er", "9d", 0.5, 0, 0.5], ["Tm", "3b", 0, 0, 0.5], ["Se", "6c", 0, 0, 0.2436], ["Se", "18h", 0.1662, 0.8338, 0.5768]], "relaxed_in": "r²SCAN+rVV10", "starting_structure": "a calculated one from the Alexandria database"}, "ground_state": {"method": "r²SCAN+rVV10", "program": "our DFT code", "energy_above_hull_meV_per_atom": 0, "magnetic_order_without_4f_moments": "none"}, "notes_on_the_results": {"notes": ["Every transition is moved up by 0.44 eV, which makes the least direct gap 2.67 eV, as in HSE06. That is also its band gap. The calculated cell is nearly 4 copies of a smaller one, whose bands it folds together, so the least direct gap here may be an indirect gap of that smaller cell.", "The transition across r²SCAN+rVV10's least direct gap, at Γ in this cell's folded zone, is forbidden or nearly so: its Kane energy 2|p|²/m is under 0.01 eV. The first transition at that point whose mean Kane energy is 1 eV or more lies 1.03 eV higher.", "Direct absorption that is under 1 per μm, but can still matter in a thick piece, begins at the least direct gap of 2.67 eV.", "The polarisations' onsets lie close together: their spread, from where one reaches 1 per μm to where all do, is 0.06 eV.", "Up to 10 eV, the mean ε₂, smoothed by 0.1 eV, has peaks of 12 at 4.1 eV and 11 at 6.8 eV.", "The mean index rises by 0.1281 from 656 to 486 nm, for an Abbe number of 11.8, which doesn't count, since the crystal absorbs at or near those wavelengths.", "Sunlight (AM1.5G) offers 4.3 mA/cm² above the band gap of 2.67 eV, of which a film 500 nm thick on a mirror, with no reflection at its front, absorbs 0.2. With only the radiative loss of a perfect absorber with that gap, a film's efficiency would be 0.5%."]}, "run_times": {"this_property": ["Our DFT code, HSE06 single point with band energies (16 atoms, 3×3×3 k-mesh, bands at 2 k-points): 1.9 min on 16 vCPUs (Intel Xeon).", "Our DFT code, r²SCAN+rVV10 single point with independent-particle optics (16 atoms, 50 k-points, 196 bands, k·p interpolation between the k-points): 3.2 min on 4 vCPUs (Intel Xeon).", "Our DFT code, r²SCAN+rVV10 single point with independent-particle optics (16 atoms, 50 k-points, 1 k-point for the optics, 48 empty bands): 61 s on 4 vCPUs (Intel Xeon).", "Together these used 48 vCPU-minutes."]}}